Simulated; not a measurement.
{"material": "amorphous Sn₆₉Si₂₃In₈ oxide", "nominal_atomic_percent": {"In": 2.7, "O": 66.22, "Si": 7.77, "Sn": 23.31}, "how_its_cells_were_made": "The learned potential PET-MAD-S 1.6 cooled 6 melts of about 99 atoms (starting temperature 3400 to 3900 K) at 75 to 85 K/ps, with its pressure corrected to DFT's, to 45% of their starting temperature, and then to 300 K in a few ps. VASP, in r²SCAN+rVV10 without spin, then relaxed each glass's atoms and volume at 0 K. Springs kept the hot anions from pairing. So fast a quench leaves more disorder than a real glass has, and the composition may really crystallise or unmix.", "cell": "Number 4 of 6. One cell's values scatter about the glass's.", "atoms_in_the_cell": {"In": 2, "O": 65, "Si": 8, "Sn": 23}, "structure": {"method": "A learned potential's quench, last relaxed in r²SCAN+rVV10 by our DFT code.", "cubic_cell_side_angstrom": 11.072, "positions_angstrom": {"In": [[8.16, 8.28, 2.99], [10.2, 6.96, 6.31]], "O": [[9.41, 4.51, 9.83], [8.94, 6.93, 4.65], [2.21, 5.16, 0.44], [2.03, 8.04, 1.91], [5.15, 8.05, 5.56], [0.62, 8.43, 8.68], [5.22, 9.11, 10.57], [9.08, 9.83, 4.2], [1.85, 5.59, 8.76], [4.66, 5.42, 9.36], [2.1, 4.17, 6.54], [8.59, 3.99, 5.84], [3.26, 7.92, 9.73], [1.31, 10.61, 2.32], [3.91, 9.63, 2.49], [10.33, 9.82, 10.42], [5.98, 5.62, 6.12], [10.5, 8.54, 2.65], [1.54, 9.33, 4.73], [1.25, 3.62, 3.03], [10.53, 1.47, 10.65], [7.21, 3.37, 8.36], [7.18, 9.8, 1.44], [7.34, 4.63, 0.86], [5.83, 7.6, 8.02], [4.8, 6.59, 1.14], [4.42, 4.01, 1.99], [2.74, 0.58, 8.99], [2.02, 2.08, 0.61], [6.8, 6.56, 3.28], [0.36, 5.94, 2.19], [6.48, 9.47, 3.88], [9.14, 8.74, 7.03], [9.15, 6.95, 1.41], [7.9, 9.69, 9.34], [2.56, 10.16, 0.18], [10.84, 1.2, 3.56], [4.51, 10.59, 5.14], [3.3, 5.99, 3.78], [10.75, 4.86, 7.47], [5.66, 1.83, 6.52], [8.39, 6.22, 7.32], [3.61, 6.51, 6.84], [8.51, 0.71, 7.65], [10.64, 10.88, 5.87], [1.55, 3.22, 8.98], [0.35, 5.43, 4.7], [7.08, 6.98, 10.16], [6.76, 10.01, 6.43], [5.21, 0.53, 0.73], [8.22, 1.32, 4.94], [3.31, 1.48, 2.85], [5.46, 0.09, 9.02], [3.17, 9.3, 7.57], [0.3, 7.57, 0.15], [4.24, 2.81, 10.36], [9.48, 7.34, 9.58], [9.73, 4.01, 3.29], [1.18, 7.17, 6.39], [7.69, 1.1, 10.15], [10.8, 2.41, 6.33], [1.9, 0.93, 6.2], [0.12, 0.64, 8.27], [5.96, 1.37, 3.09], [6.67, 3.98, 3.91]], "Si": [[5.72, 9.52, 5.32], [0.12, 4.73, 3.26], [0.37, 0.97, 6.7], [10.77, 7.33, 1.62], [10.73, 8.34, 9.95], [2.51, 9.59, 1.69], [1.18, 4.38, 7.85], [5.19, 6.89, 6.69]], "Sn": [[8.65, 10.48, 6.07], [5.59, 10.6, 2.47], [9.71, 2.61, 4.71], [8.52, 5.82, 10.93], [2.23, 7.49, 8.1], [2.75, 10.28, 5.91], [6.38, 2.19, 4.78], [6.01, 5.12, 2.16], [2.92, 6.25, 1.86], [3.14, 4.39, 9.98], [11.04, 10.14, 3.82], [5.09, 7.12, 10.21], [6.66, 1.5, 8.25], [2.23, 5.75, 5.38], [8.84, 4.33, 7.93], [9.44, 0.25, 9.48], [6.64, 10.53, 10.66], [1.27, 1.38, 9.93], [7.87, 7.92, 8.43], [4.15, 2.2, 1.17], [7.55, 5.54, 4.95], [1.4, 1.7, 2.47], [3.68, 10.04, 9.56]]}}, "density": {"method": "The volume that VASP's r²SCAN+rVV10 gave after the learned potential's quench.", "known_error": "It was 4% from the measured density (root mean square) in 45 oxide glasses and dense films.", "g_per_cm3": 5.17}, "thermal_conductivity": {"method": "Calculated by the harmonic theory of Allen and Feldman, in r²SCAN+rVV10 without spin, by our plane-wave PAW DFT code. That relaxed the cell's atoms again at its volume, to 0.003 eV/Å, and found its force constants by perturbation theory, at 500 eV and Γ. They were interpolated to 4×4×4 wavevectors, with the long-ranged forces of the Born charges. A mode's diffusivity sums its couplings to the others by the heat flux, and we gave that sum's delta function a Gaussian's standard deviation of 1.2 meV, which is four spacings of the lower half of the modes. The modes have Bose–Einstein statistics, and the structure is frozen at every temperature. Anharmonicity, the long free paths of sound waves, any electrons' heat and a film's interfaces are left out.", "known_error": "It usually reads low, and it failed its check on films. For about 55 bulk oxide glasses at room temperature, it gave a median 0.8 of the measured value, and 0.65 to 1.1 for eight in ten. About a quarter of those were measured as diffusivities, which we multiplied by our own heat capacities. For 19 oxide and nitride films the median was 0.8 too, but that range was 0.5 to 1.6, and it predicted the changes between one laboratory's films no better than assuming none. In–Zn and In–Ga–Zn oxides read 0.45 to 0.75, and no oxide of Hf or Zr could be checked. Other temperatures are nearly unchecked, and the cold values can be much lower still, as Si₃N₄'s was at 100 K.", "at_300_k_w_per_m_k": 0.575, "along_x_y_and_z_at_300_k_w_per_m_k": [0.577, 0.574, 0.575], "by_temperature_w_per_m_k": {"100 K": 0.345, "150 K": 0.44, "200 K": 0.502, "250 K": 0.545, "300 K": 0.575, "400 K": 0.614, "500 K": 0.636, "600 K": 0.649}}, "dielectric_response": {"method": "Perturbation theory in r²SCAN+rVV10 by our DFT code, on a shifted 2×2×2 mesh, with the ions' part from the harmonic modes at Γ. One soft mode can dominate that part in a cell.", "known_error": "These weren't themselves checked against measurements. In 356 oxide cells both constants were a median 2% above those of a method in VASP, whose static constant erred by about 25% against measured oxides. That one was 1.6 to 1.8 times too high for five of nine films with much La or Zr, and only 0.4 to 0.6 of the four highest measured constants, those of Nb₂O₅, SrTa₂O₆, LaLuO₃ and a bismuth borate.", "electronic_dielectric_constant": 3.5, "static_dielectric_constant": 10.5, "mean_born_charges_e": {"In": 3.51, "O": -1.89, "Si": 3.37, "Sn": 3.87}}, "run_times": ["r²SCAN+rVV10 relaxation, perturbation theory with a field and Allen–Feldman sums in our DFT code (98 atoms): 446 s on 16 vCPUs (AMD EPYC)."]}